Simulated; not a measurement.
{"formula": "Y4Rh2Pd", "space_group": "R-3m", "property": "plasma frequency and Fermi velocity", "method": {"name": "r²SCAN", "program": "The DFT code and BoltzTraP2 26.3.1", "known_error": "In our tests on 28 metals, its plasma frequencies missed the measured ones by 13% in the median and were mostly too high, most of all in the magnets Fe and FeSn, at 1.7 and 2.6 times the measured."}, "notes": ["BoltzTraP2 interpolated the bands from 144 irreducible k-points. The sums over the Fermi surface are at 300 K, without spin–orbit coupling. The plasma frequency is Drude's, unscreened. All electrons are taken to have one mean free path λ, which isn't calculated. Correlations that make electrons heavier are left out."], "values": {"plasma_frequency_eV": 4.06, "rms_fermi_velocity_1e5_m_per_s": 5.64, "resistivity_times_mean_free_path_1e-16_ohm_m2": 17.2, "lowest_plasma_frequency_eV": 3.96, "highest_plasma_frequency_eV": 4.11, "resistivity_times_mean_free_path_along_best_axis_1e-16_ohm_m2": 17.0, "resistivity_times_mean_free_path_along_worst_axis_1e-16_ohm_m2": 17.6}, "structure": {"cell": {"a": 4.832, "c": 23.787}, "sites": [["Y", "6c", 0, 0, 0.1265], ["Y", "6c", 0, 0, 0.3773], ["Rh", "6c", 0, 0, 0.251], ["Pd", "3a", 0, 0, 0]], "relaxed_in": "r²SCAN", "starting_structure": "a calculated one from the Alexandria database"}, "ground_state": {"method": "r²SCAN", "program": "dft", "energy_above_hull_meV_per_atom": 31, "magnetic_order": "none"}, "notes_on_the_results": {"notes": ["The plasma frequency is 4.11 eV in the ab plane and 3.96 along c, with a root mean square of 4.06. On their own k-mesh, these sums have 0.45 states per eV and atom at the Fermi level.", "The resistivity times λ is 17.0 × 10⁻¹⁶ Ω m² in the ab plane and 17.6 along c, with a harmonic mean of 17.2."]}, "run_times": {"this_property": ["r²SCAN single point with band energies, 2 runs (7 atoms, 256 k-points): 14 s (bands at 58 k-points) and 14 s (bands at 144 k-points) on 4 vCPUs (AMD EPYC).", "r²SCAN single point with band energies (7 atoms, 256 k-points, bands at 320 k-points): 10 s on 16 vCPUs (AMD EPYC).", "BoltzTraP2, band interpolation and Boltzmann transport, 2 runs (7 atoms): 4 s (4 bands, 58 irreducible k-points) and 4 s (5 bands, 144 irreducible k-points) on 4 vCPUs (AMD EPYC).", "Together these used 5.1 vCPU-minutes."]}}